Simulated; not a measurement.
{"formula": "KAsP2O8", "space_group": "P-3", "property": "orbital make-up of the electronic states", "method": {"name": "r²SCAN, with Löwdin's projections of the states", "program": "our DFT code", "known_error": "In our tests on 61 crystals, our DFT code and VASP agreed within 0.05 eV on a centre and 1 point on a share nine times in ten, but another choice of orbitals often changes a share by 10 to 60% of itself, and typically moves a centre by 0.1 eV, or by 0.3 for an early metal's d and 0.7 for a metal's p."}, "notes": ["Our DFT code projects the states on free atoms' orbitals, made orthogonal by Löwdin's method, and our own script averages over energy, so counts and shares are approximate.", "A shell's centre is the mean energy of the middle 80% of its filled states, over all its element's atoms, and its marks are the means around their 10% and 90% points. Its count includes its share of the bonds, so a formally empty shell has one too.", "What a shell has below the lowest energy that is counted, as in the 2s bands of N, O and F, is left out, so its count can be short.", "Energies are from the valence-band top, and states are counted down to −12 eV, or −17 for K 3p and As 4s. A shell may have gaps between its marks, so its centre is a mean and needn't be a level. Weight in a distant band can pull a mark far out, and the centre too.", "The shares of the highest filled and the lowest empty state are means over any states that are degenerate with them. Those within 0.3 eV can differ, since a flatter band nearby can outweigh that state.", "The rest of the states lies in shells that aren't named, such as most elements' outer s, or in no orbital, as between the atoms. Most metals' empty p shells aren't projected on, so their neighbours' counts and shares take in part of that weight.", "The remaining notes are on the crystal's structure and ground state.", "The gap in r²SCAN is typically 20 to 30% too narrow, by our tests."], "values": {"filled_shells": {"K 3p": {"electrons_per_atom": 6.0, "centre_eV": -10.36, "lower_mark_eV": -10.4, "upper_mark_eV": -10.3}, "As 4s": {"electrons_per_atom": 0.6, "centre_eV": -11.62, "lower_mark_eV": -12.7, "upper_mark_eV": -5.4}, "As 4p": {"electrons_per_atom": 1.2, "centre_eV": -7.9, "lower_mark_eV": -9.5, "upper_mark_eV": -3.7}, "P 3p": {"electrons_per_atom": 1.1, "centre_eV": -5.27, "lower_mark_eV": -9.0, "upper_mark_eV": -1.7}, "O 2p": {"electrons_per_atom": 4.9, "centre_eV": -2.84, "lower_mark_eV": -7.5, "upper_mark_eV": -0.4}}, "shares_within_0.3_eV_of_the_valence_band_top_percent": {"O 2p": 97, "P 3p": 1, "the rest": 2}, "shares_within_0.3_eV_of_the_conduction_band_bottom_percent": {"As 4s": 39, "O 2p": 37, "P 3p": 5, "the rest": 19}, "shares_of_the_highest_filled_state_percent": {"O 2p": 98, "P 3p": 1, "the rest": 2}, "shares_of_the_lowest_empty_state_percent": {"As 4s": 35, "O 2p": 31, "the rest": 35}}, "structure": {"cell": {"a": 4.624, "c": 8.46}, "sites": [["K", "1a", 0, 0, 0], ["As", "1b", 0, 0, 0.5], ["P", "2d", "1/3", "2/3", 0.3054], ["O", "2d", "1/3", "2/3", 0.1308], ["O", "6g", 0.0402, 0.3335, 0.3725]], "relaxed_in": "r²SCAN", "starting_structure": "a calculated one from the Open Quantum Materials Database"}, "ground_state": {"method": "r²SCAN", "program": "our DFT code", "energy_above_hull_meV_per_atom": 0, "magnetic_order": "none"}, "notes_on_the_results": {"notes": ["The highest energy at which K 3p holds most of the states is −10.26 eV, and the next band begins 0.40 eV above that."]}, "run_times": {"this_property": ["Our DFT code, r²SCAN single point with density of states (12 atoms, 108 k-points, 1,372-point k-mesh for the density of states): 20 s on 16 vCPUs (Intel Xeon)."]}}